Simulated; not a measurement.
{"formula": "Mo2Ni5Ir2", "space_group": "P-1", "property": "Mössbauer parameters", "of": {"nucleus": "193Ir"}, "method": {"name": "r²SCAN", "program": "dft", "known_error": "These runs use's own PAW data, which differ from the ground state's."}, "notes": ["Spin–orbit coupling is left out, which can move the gradients at and beside Ir. In our tests it moved some heavy elements' by next to nothing, and Bi's in Bi₂Se₃ by over half."], "values": {"sites": {"Ir": {"isomer_shift_mm_per_s": 1.21, "quadrupole_splitting_mm_per_s": -0.97, "Vzz_1e21_V_per_m2": -5.81, "asymmetry": 0.73, "Vzz_axis": "at 44° to its shortest bond (to Ni)"}}}, "structure": {"cell": {"a": 4.467, "b": 4.545, "c": 5.817, "alpha": 83.21, "beta": 75.09, "gamma": 80.28}, "sites": [["Mo", "2i", 0.4371, 0.8823, 0.237], ["Ni", "1a", 0, 0, 0], ["Ni", "2i", 0.1032, 0.2275, 0.559], ["Ni", "2i", 0.2188, 0.4389, 0.1085], ["Ir", "2i", 0.328, 0.6771, 0.6767]], "relaxed_in": "r²SCAN", "starting_structure": "a calculated one from the Alexandria database"}, "ground_state": {"method": "r²SCAN", "program": "dft", "energy_above_hull_meV_per_atom": 89, "magnetic_order": "none"}, "notes_on_the_results": {"notes": ["The parameters are for atoms at rest. Velocities are for the γ ray of 73 keV. The splitting has the sign of eQVzz, for the ground level's tabulated quadrupole moment Q of +751 mb (Stone, IAEA, INDC(NDS)-0833, 2021).", "By Löwdin's projections in the DFT code, Ir's d orbitals hold 7.94 electrons, and dxy + dx²−y² − (dxz + dyz)/2 − dz² is −0.01, with z along the axis of Vzz. These counts move charge from anions to cations, so they compare only between sites with like neighbours, and to about 0.03 electron. A positive imbalance makes Vzz more positive, but uneven p orbitals, which aren't counted, often outweigh it.", "The isomer shift is against Ir metal, from the density at the nucleus by a straight line that is fitted to the measured shifts of 7 sites. So few sites make the known error itself unsure, and five of them are complex ions, which we calculated in salts of our own choice."]}, "run_times": {"this_property": ["r²SCAN single point with electric field gradients (9 atoms, 3,564 k-points): 2.1 min on 16 vCPUs (Intel Xeon).", "r²SCAN single point with electric field gradients on a coarser k-mesh as a check (9 atoms, 1,680 k-points): 87 s on 16 vCPUs (Intel Xeon).", "r²SCAN single point (9 atoms, 847 k-points): 28 s on 16 vCPUs (AMD EPYC).", "Together these used 64 vCPU-minutes."]}}